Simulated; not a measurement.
{"formula": "PNF2", "space_group": "Cmc2_1", "property": "point defect", "of": {"defect": "interstitial H"}, "method": {"name": "r²SCAN+rVV10 supercell at one k-point, searched from several starting structures in PBEsol, corrected for its size, and set against HSE06's band edges", "program": "VASP 6.6.1, with our DFT code for the band edges and the permittivity, and pydefect 0.10.1 for the correction", "known_error": "Hydrogen's levels were 0.07 eV from measured ones on average in eight semiconductors, though in wide gaps it came out deep where a shallow state is also seen; formation energies were 0.5 eV off for Schottky and Frenkel pairs, nearly all in halides, and a like calculation of neutral oxygen vacancies was 0.8 eV off."}, "notes": ["Charges from +1 to −1 were calculated, in a supercell of 64 atoms whose images lie 9.8 Å apart. There, at one mean-value k-point, away from Γ, VASP relaxed eleven defect structures with PBEsol, and then, with r²SCAN+rVV10, the best at each charge that the defect held. A relaxation stops, often at its first step in the second functional, once it is predicted to gain under 4 meV more in the first or 8 meV in the second, and that gain is counted. One that runs out of steps may have up to 50 meV left. The size correction (after Kumagai and Oba) uses a static permittivity of 2.6 to 4.9 by axis.", "Only its likeliest places were calculated, so a lower one may have been missed. Only the nearest neighbours are listed, so longer bonds may be left out. HSE06 often makes so wide a gap too narrow, by a few tenths of an eV or, in the widest, by over 2 eV, so levels may lie further from one edge or both than is given, and one just inside the true gap may be missed. The edges' error also passes into the formation energies of charged states, and of those with a shallow or localised carrier.", "The remaining notes are on the crystal's structure and ground state.", "The gap of a halide in r²SCAN+rVV10 is typically 25 to 35% too narrow, by our tests."], "structure": {"cell": {"a": 8.373, "b": 5.143, "c": 4.907}, "sites": [["P", "4a", 0, 0.144, 0], ["N", "4a", 0, 0.0999, 0.3135], ["F", "8b", 0.1399, 0.3279, 0.9304]], "relaxed_in": "r²SCAN+rVV10", "starting_structure": "a calculated one from the Materials Project"}, "values": {"host_band_gap_eV": 7.66, "stable_charges": [1, -1], "transition_levels": [{"charges": "+1/-1", "above_valence_band_eV": 4.04, "below_conduction_band_eV": 3.62}], "formation_energy_with_fermi_level_at_valence_band_top_eV": {"+1": -1.76, "0": 2.8, "-1": 6.32}, "formation_energy_with_fermi_level_in_mid_gap_eV": 2.07, "growth_for_these_energies": {"favours_the_defect": "most", "chemical_potentials_from_elements_at_0_K_eV": {"H": -0.71}, "in_equilibrium_with": ["H₂ gas at 1000 K and 1 bar"]}}, "ground_state": {"method": "r²SCAN+rVV10", "program": "our DFT code", "energy_above_hull_meV_per_atom": 0, "magnetic_order": "none"}, "notes_on_the_results": {"notes": ["Aligned by the mean electrostatic potential, HSE06's valence-band top lies 0.71 eV below r²SCAN+rVV10's, and its conduction-band bottom 0.42 eV above r²SCAN+rVV10's, whose gap is 6.52 eV with the supercell's settings. Unless it is said below, a deep level stays put while those edges move, so its depth changes by that edge's shift.", "The level (+1/−1) takes more than one electron at once (negative U), and there the charge 0 lies 0.52 eV higher.", "At a charge of +1, it has 1 N at 1.04 Å. At a charge of −1, it has 1 P at 1.39 Å, and 2 F atoms have moved 0.7 Å away from it.", "H₂ is taken as no richer than at 1000 K and 1 bar, and all else is at 0 K. Steam and hydrogen's other gaseous compounds are counted only as solids at 0 K, so in a crystal that hydrogen reduces easily the true formation energy is higher. With the Fermi level less than 1.76 eV above the valence-band top, or less than 1.34 eV below the conduction-band bottom, its energy is below zero, so it would form until it had pushed the Fermi level back."]}, "run_times": {"this_property": ["Our DFT code, r²SCAN single point, 2 runs (8 atoms): 6 s (96 k-points) and 10 s (392 k-points) on 4 vCPUs (AMD EPYC).", "Our DFT code, r²SCAN single point with band energies, 2 runs (8 atoms, 96 k-points): 6 s (bands at 12 k-points) and 12 s (bands at 113 k-points) on 4 vCPUs (AMD EPYC).", "Our DFT code, HSE06 single point with band energies (8 atoms, 64 k-points, bands at 3 k-points): 26 s on 16 vCPUs (AMD EPYC).", "Our DFT code, r²SCAN single point with band energies (8 atoms, 180 k-points, bands at 4 k-points): 5 s on 4 vCPUs (AMD EPYC).", "Our DFT code, r²SCAN DFPT Γ-point phonons, permittivity and Born charges with their ground state (8 atoms, 96 k-points, further k-points of its own for the field's response): 13 s on 16 vCPUs (AMD EPYC).", "pydefect, finite-size charge corrections, 12 runs: 1 to 2 s each on 4 vCPUs (AMD EPYC), summing to 23 s.", "Its runs, timed or not, include those on the perfect crystal, and any on an element, but not those behind its hull of competing phases."]}}